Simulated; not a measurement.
{"formula": "Sr2CoF6", "space_group": "P2_1/c", "property": "relaxed structure and formation energy", "method": {"name": "r²SCAN+U (U = 2.3 eV on Co)", "program": "dft", "known_error": "On oxides and halides with a U in our tests, it missed measured formation enthalpies by 0.03 eV per atom and volumes by 1% on average. Its competing phases and elements may have used any of our builds. Put on one zero, their energies agreed within 0.13 meV per atom in nine of ten, but about one magnetic run in fifty ended in another state."}, "notes": ["A learned potential took the relaxation's first steps, and DFT finished it. No distortion of lower symmetry was looked for, except any that an order of spins or orbitals brings, so the crystal may be unstable against one.", "The hull is built from a list of measured and predicted phases of these elements, in the same method. Most of those were relaxed by a learned potential and then loosely by DFT, which in a few left the potential's cell as it was.", "The energies of the metals with a U, and of O₂, F₂ and Cl₂, each have a shift that is fitted to measured formation enthalpies.", "In our tests on fluorides of Cr and Co, the method favoured the metal's higher valence by about 0.2 eV per metal atom, which bears on the energy above the hull.", "A label such as F1 counts that element's sites, in the structure's order.", "The formation energy is relative to fcc Sr (ferromagnetic in r²SCAN, unlike the real metal; the moments lower that metal by about 8 meV per Sr atom), Co's fitted energy and F₂'s fitted energy.", "Our list of phases has no other structure of this formula, so none was compared.", "In our tests on five chlorides and bromides, the gap in r²SCAN with a U was up to 1.5 eV too narrow. We have tested no fluoride, whose gap may be several eV too narrow.", "r²SCAN+U can choose the wrong magnetic order, or give one to a crystal that really has none."], "caution": "Some of these results are doubtful; see the notes after them.", "structure": {"cell": {"a": 5.308, "b": 6.546, "c": 8.975, "beta": 121.91}, "sites": [["Sr", "4e", 0.2831, 0.1047, 0.7388], ["Co", "2a", 0, 0, 0], ["F", "4e", 0.1348, 0.0434, 0.251], ["F", "4e", 0.1964, 0.7148, 0.0627], ["F", "4e", 0.372, 0.1499, 0.0513]], "relaxed_in": "r²SCAN+U (U = 2.3 eV on Co)", "before_relaxation": {"source": "a calculated one from the Alexandria database", "space_group": "P2_1/c", "cell": {"a": 5.539, "b": 6.527, "c": 9.223, "beta": 122.91}, "sites": [["Sr", "4e", 0.2786, 0.1035, 0.743], ["Co", "2a", 0, 0, 0], ["F", "4e", 0.1181, 0.0467, 0.2452], ["F", "4e", 0.2003, 0.7135, 0.0645], ["F", "4e", 0.3654, 0.1498, 0.0546]]}}, "values": {"formation_energy_eV_per_atom": -3.57, "energy_above_hull_meV_per_atom": 54, "band_gap_eV": 3.91, "gap_is_direct": false, "least_direct_gap_eV": 3.92, "density_g_per_cm3": 4.37, "volume_Å3_per_atom": 14.71, "magnetic_order": "ferromagnetic", "kind_of_order_is_decided_in_this_method": false, "net_moment_μB_per_formula_unit": 3.0, "dimensions_of_bonding": 3, "is_polar": false, "nearest_neighbours_Å": {"Co–F": 1.99, "Sr–F": 2.46}, "neighbours": {"Sr": "9 F (8 at 2.46 to 2.65 and 1 at 3.19 Å) and 1 Co at 3.18 Å", "Co": "6 F (2 at 1.99, 2 at 2.03 and 2 at 2.07 Å) [CoF₆ octahedron, angles 85 to 95°]", "F1": "1 Co at 1.99 Å and 3 Sr (1 at 2.46, 1 at 2.47 and 1 at 3.19 Å)", "F2": "1 Co at 2.07 Å and 3 Sr (1 at 2.51 and 2 at 2.65 Å)", "F3": "1 Co at 2.03 Å and 3 Sr (1 at 2.46, 1 at 2.54 and 1 at 2.60 Å)"}, "shortest_distances_of_other_pairs_Å": {"Sr–Sr": 3.95}, "lowest_mixture_of_other_formulas": [{"formula": "SrF2", "space_group": "Fm-3m", "share_of_atoms": 0.667, "formation_energy_eV_per_atom": -4.254, "structure_is_from": "the Materials Project"}, {"formula": "CoF2", "space_group": "P4_2/mnm", "share_of_atoms": 0.333, "formation_energy_eV_per_atom": -2.363, "structure_is_from": "the Materials Project"}], "energy_above_that_mixture_meV_per_atom": 54}, "notes_on_the_results": {"notes": ["Another state ties with parallel spins, which are shown by convention.", "The lowest orders that were compared lie within 1 meV per magnetic atom of each other, so in this method the crystal would order only below about 10 K, if at all, unless other pairs of spins couple more strongly.", "Through its 9 F, Sr shares faces with 2 Sr and 2 Co, edges with 2 Sr and 1 Co, and corners with 8 Sr and 1 Co. Through its 6 F, Co shares faces with 4 Sr, edges with 2 Sr, and corners with 2 Sr.", "The magnetic order is undecided, since the lowest states are too close to rank with confidence.", "Occupations of the d shells' natural orbitals, out of 1 for each spin, with U = 2.3 eV on Co: Co, majority 1.00 × 5 and minority 1.00 × 2, 0.11, 0.09, 0.04.", "The electrons with a U may settle in several states, and this is the lowest that a search found in this cell.", "The band gap is indirect, from Γ to the zone-boundary point k = (0.5, 0, 0). Both edges of the gap belong to the minority spin. The least direct gap within one spin lies at a point near k = (0.33, 0, −0.33). Here k is in the reciprocal axes of the conventional cell."]}, "run_times": {"relaxation_and_ground_state": ["The learned potential PET-OMat, first guess at the structure, which DFT may not use (18 atoms): 10 s on 4 vCPUs (AMD EPYC).", "r²SCAN+U single point, 10 runs (18 atoms): from 14 s (36 k-points, light settings) to 37 s (36 k-points, spin-polarised) on 4 vCPUs (AMD EPYC), summing to 4.3 min.", "r²SCAN+U single point, 9 runs (spin-polarised): from 11 s (18 atoms, 36 k-points, light settings) to 37 s (18 atoms, 144 k-points) on 16 vCPUs (AMD EPYC), summing to 2.7 min.", "r²SCAN+U search for the lowest filling of the orbitals, 2 runs (18 atoms, 12 k-points, spin-polarised, light settings): 23 s to 4.6 min each on 4 vCPUs (AMD EPYC).", "r²SCAN+U relaxation (18 atoms, 36 k-points, spin-polarised, 6 steps): 19 s on 16 vCPUs (AMD EPYC).", "r²SCAN+U single point with band energies, 2 runs (18 atoms, 144 k-points, spin-polarised): 27 s (bands at 26 k-points) and 28 s (bands at 66 k-points) on 16 vCPUs (AMD EPYC).", "Together these used 1.7 vCPU-hours."]}}